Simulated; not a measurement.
{"formula": "V4NiAuC2", "space_group": "P-6m2", "property": "electric field gradients and quadrupole couplings", "method": {"name": "r²SCAN", "program": "our DFT code", "known_error": "These runs use our DFT code's usual PAW data, as the ground state did."}, "notes": ["The gradients are for atoms at rest. Vzz is the tensor's principal value of largest size. A coupling is the size of eQVzz/h, for the isotope's tabulated quadrupole moment Q (Stone, IAEA, INDC(NDS)-0833, 2021). A site's number counts its element's sites in the structure's order.", "Spin–orbit coupling is left out, which can move the gradients at and beside Au. In our tests it moved some heavy elements' by next to nothing, and Bi's in Bi₂Se₃ by over half.", "The gradients are those of the magnetic state, whose order, uneven filling of the orbitals or slight distortion can give a site a gradient or an asymmetry that the structure's symmetry forbids. Where it makes a site's atoms differ, the largest is given. An NQR line leaves out the hyperfine field of that order, which would split it."], "caution": "Some of these results are doubtful; see the notes after them.", "values": {"sites": {"V1": {"Vzz_1e21_V_per_m2": 2.34, "asymmetry": 0.0, "isotope": "51V", "quadrupole_coupling_size_MHz": 2.94, "highest_NQR_line_MHz": 0.631}, "V2": {"Vzz_1e21_V_per_m2": 1.42, "asymmetry": 0.0, "isotope": "51V", "quadrupole_coupling_size_MHz": 1.78, "highest_NQR_line_MHz": 0.382}, "Ni": {"Vzz_1e21_V_per_m2": 1.01, "asymmetry": 0.0, "isotope": "61Ni", "quadrupole_coupling_size_MHz": 3.97, "highest_NQR_line_MHz": 1.99}, "Au": {"Vzz_1e21_V_per_m2": -17.0, "asymmetry": 0.0, "Vzz_axis": "along c", "isotope": "197Au", "quadrupole_coupling_size_MHz": 224, "highest_NQR_line_MHz": 112}, "C": {"Vzz_1e21_V_per_m2": 0.05, "asymmetry": 0.0}}}, "structure": {"cell": {"a": 2.887, "c": 12.833}, "sites": [["V", "2g", 0, 0, 0.3234], ["V", "2h", "1/3", "2/3", 0.1509], ["Ni", "1a", 0, 0, 0], ["Au", "1d", "1/3", "2/3", 0.5], ["C", "2i", "2/3", "1/3", 0.238]], "relaxed_in": "r²SCAN", "starting_structure": "a calculated one from the Open Quantum Materials Database"}, "ground_state": {"method": "r²SCAN", "program": "our DFT code", "energy_above_hull_meV_per_atom": 83, "magnetic_order": "ferromagnetic", "kind_of_order_is_decided_in_this_method": false}, "notes_on_the_results": {"notes": ["By Löwdin's projections in our DFT code, Au's d orbitals hold 9.60 electrons, and dxy + dx²−y² − (dxz + dyz)/2 − dz² is +0.07, with z along the axis of Vzz. These counts move charge from anions to cations, so they compare only between sites with like neighbours, and to about 0.03 electron. A positive imbalance makes Vzz more positive, but uneven p orbitals, which aren't counted, often outweigh it.", "The gradient at Au is less sure than the known error says. Those of linear gold(I) were 11 to 38% too small, and those of square-planar gold(III) up to 1.9 mm/s off, most of all where the measured one is near zero.", "The gradient at Ni is less sure than the known error says. In our repeats of gradients over 0.3 × 10²¹ V/m² that passed our other checks, our DFT code's and VASP's sizes differed by over a quarter at 17 of 48 sites of Ni, against 4% of the sites of most other elements.", "At V1, V2, Ni and C, a coarser mesh of k-points may change the gradient by up to a quarter, or by 0.04 × 10²¹ V/m² where it is small.", "The remaining notes are on the crystal's structure and ground state.", "The magnetic order is undecided, since the lowest states are too close to rank with confidence. DFT often gives a metal weak moments that the real one lacks, so this one's may not be real."]}, "run_times": {"this_property": ["Our DFT code, r²SCAN single point with electric field gradients (8 atoms, 5,488 k-points, spin-polarised): 3.3 min on 4 vCPUs (Intel Xeon).", "Our DFT code, r²SCAN single point with electric field gradients on a coarser k-mesh as a check (8 atoms, 2,420 k-points, spin-polarised): 5.2 min on 4 vCPUs (Intel Xeon).", "Our DFT code, r²SCAN single point (8 atoms, 1,156 k-points, spin-polarised): 3.3 min on 4 vCPUs (Intel Xeon).", "Together these used 47 vCPU-minutes."]}}